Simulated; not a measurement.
{"formula": "NbF5", "space_group": "C2/m", "property": "band gap", "method": {"name": "HSE06, without phonons or spin–orbit coupling, but for the values that name the coupling", "program": "dft", "known_error": "In our tests on crystals of molecules or rare-gas atoms, HSE06's gap was 2 to 4.6 eV narrower than our G₀W₀'s and 3.8 narrower than one measured band gap, though 0.3 above one edge of absorption."}, "notes": ["Coordinates of k are in the reciprocal axes of the conventional cell."], "structure": {"cell": {"a": 9.361, "b": 14.164, "c": 4.869, "beta": 98.75}, "sites": [["Nb", "4g", 0, 0.2061, 0], ["Nb", "4i", 0.2633, 0, 0.7387], ["F", "4i", 0.1273, 0, 0.4196], ["F", "4i", 0.3497, 0, 0.1117], ["F", "8j", 0.1138, 0.1873, 0.3436], ["F", "8j", 0.1218, 0.2911, 0.8718], ["F", "8j", 0.1237, 0.0966, 0.8788], ["F", "8j", 0.1277, 0.4017, 0.3585]], "relaxed_in": "r²SCAN+rVV10", "starting_structure": "a calculated one from the Materials Project"}, "values": {"band_gap_eV": 6.98, "gap_type": "indirect, but nearly direct", "valence_top_at": "zone-boundary point k = (0, 1, 0.5)", "conduction_bottom_at": "zone-boundary point k = (0, 1, 0)", "least_direct_gap_eV": 7.0, "least_direct_gap_at": "zone-boundary point k = (0, 1, 0)", "band_gap_with_spin_orbit_eV": 6.97}, "ground_state": {"method": "r²SCAN+rVV10", "program": "dft", "energy_above_hull_meV_per_atom": 0, "band_gap_eV": 5.52, "magnetic_order": "none"}, "notes_on_the_results": {"notes": ["The gap with spin–orbit coupling is HSE06's, less the 0.01 eV that the coupling takes from the gap in r²SCAN on this structure."]}, "run_times": {"this_property": ["HSE06 single point with band energies (24 atoms, 16 k-points, bands at 5 k-points): 20 s on 16 vCPUs (AMD EPYC).", "r²SCAN single point (24 atoms, 36 k-points): 11 s on 4 vCPUs (AMD EPYC).", "r²SCAN single point (24 atoms, 128 k-points): 10 s on 16 vCPUs (AMD EPYC).", "r²SCAN single point with band energies, 3 runs (24 atoms, 36 k-points): from 9 s (bands at 34 k-points) to 14 s (bands at 68 k-points) on 16 vCPUs (AMD EPYC), summing to 36 s.", "r²SCAN+SOC single point with band energies (24 atoms, 36 k-points, with a search for the band edges over many further k-points): 18 s on 16 vCPUs (AMD EPYC).", "Together these used 23 vCPU-minutes.", "Of these, the runs added for a study of the band edges with spin–orbit coupling (methods run: r²SCAN, r²SCAN+SOC) used 18 vCPU-minutes.", "A calculation may also rest on runs that weren't added for it."]}}